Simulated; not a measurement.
{"formula": "PtTe2S6", "space_group": "C2/m", "property": "band gap", "method": {"name": "HSE06, without phonons or spin–orbit coupling, but for the values that name the coupling", "program": "dft", "known_error": "In our tests on nine compounds of Pd, Pt or Ir without moments, none an oxide, fluoride or chloride, HSE06 missed the measured gap by 0.3 eV on average, either way."}, "notes": ["HSE06's band edges were sought on its k-mesh, at points where the ground state's bands lie at or near their edges, and where its own levels pointed to a narrower gap. So a place that symmetry doesn't fix is usually taken from those bands, and is only rough.", "The change that spin–orbit coupling makes to the gap is from HSE06 made self-consistent with it.", "Coordinates of k are in the reciprocal axes of the conventional cell."], "values": {"band_gap_eV": 1.17, "gap_type": "indirect", "valence_top_at": "near k = (0.51, 0.11, −0.38)", "conduction_bottom_at": "near k = (0.97, 0, −0.3)", "least_direct_gap_eV": 1.29, "least_direct_gap_at": "near k = (0.94, 0, −0.39)", "band_gap_with_spin_orbit_eV": 1.14, "least_direct_gap_with_spin_orbit_eV": 1.25}, "structure": {"cell": {"a": 11.668, "b": 3.614, "c": 11.026, "beta": 112.3}, "sites": [["Pt", "2a", 0, 0, 0], ["Te", "4i", 0.3637, 0, 0.6812], ["S", "4i", 0.0383, 0, 0.8042], ["S", "4i", 0.3032, 0, 0.365], ["S", "4i", 0.3586, 0, 0.9107]], "relaxed_in": "r²SCAN+rVV10", "starting_structure": "a calculated one from the Alexandria database"}, "ground_state": {"method": "r²SCAN+rVV10", "program": "dft", "energy_above_hull_meV_per_atom": 68, "band_gap_eV": 0.7, "band_gap_with_spin_orbit_eV": 0.68, "magnetic_order": "none"}, "run_times": {"this_property": ["HSE06 single point with band energies, 2 runs (9 atoms): 16 s (25 k-points, bands at 3 k-points) and 26 s (100 k-points, bands at 7 k-points) on 16 vCPUs (AMD EPYC).", "HSE06 single point (9 atoms, 100 k-points): 17 s on 16 vCPUs (AMD EPYC).", "HSE06+SOC single point with band energies (9 atoms, 25 k-points, bands at 3 k-points): 60 s on 16 vCPUs (AMD EPYC).", "Together these used 32 vCPU-minutes."]}}